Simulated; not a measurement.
{"material": "A free film of polar orthorhombic (Pca2₁) Hf0.5Zr0.5O2 with (001) faces, 8 layers of cations thick, at its crystal's own lattice, with 2 × (O replaced by 2 F) on each face of the cell", "series": ["A free film of polar orthorhombic (Pca2₁) Hf0.5Zr0.5O2 with (001) faces, 8 layers of cations thick, at its crystal's own lattice, with both faces ended alike. What changes is the ending.", "A free film of polar orthorhombic (Pca2₁) Hf0.5Zr0.5O2 with (001) faces, at its crystal's own lattice, with 2 × (O replaced by 2 F) on each face of the cell. What changes is the thickness.", "A free film of a compound in the phase polar orthorhombic (Pca2₁) with (001) faces, 8 layers of cations thick, at its crystal's own lattice, with 2 × (O replaced by 2 F) on each face of the cell. What changes is the compound.", "A free film of Hf0.5Zr0.5O2 with faces that come from the fluorite cube's {100}, 8 layers of cations thick, at its crystal's own lattice, with 2 × (O replaced by 2 F) on each face of the cell. What changes is the phase and its face."], "method": "Plane-wave PAW DFT in VASP 6.6.1, with static nuclei and a 600 eV cutoff, on a neutral periodic film of Zr8Hf8O28F8 with 14 Å of vacuum and a dipole correction. It was cut from the crystal's r²SCAN+rVV10 structure (indexed on a cell of 5.249, 5.038 and 5.061 Å at 90.0°, 90.0° and 90.0°), with a face of 5.038 × 5.249 Å at 90.0°. Hf and Zr fill alternate planes, which cross the film. Energies are on a 2×2 k-mesh that is shifted off Γ. Levels are on a 2×2 one with Γ, which can miss a band's edge, and so are HSE06's energies, as differences from r²SCAN+rVV10's. One-shot HSE06 is HSE06's energy and levels on r²SCAN+rVV10's orbitals, without self-consistency. There is no vibrational energy, substrate or electrode. The learned potential PET-MAD, with an electrostatic term of ours, relaxed 1038 arrangements of a face on 1 cut of the crystal, with the inside held, and then 51 whole films. With its steps, r²SCAN+rVV10 relaxed 2 structures, and this is the lowest. The others ended +0.00 eV from it. One that only DFT keeps may have little or no barrier against leaving its phase. No larger cell was searched, and no other phase unless the film fell into it. Every atom was free, with no symmetry. The other functionals' values are single points on that structure and on its crystal's. By our own marks, a film keeps its phase if at most a twentieth of its middle layers' bonds break, as few are new, and as vectors they lie within 0.35 Å of the crystal's on average. A bond that moves by over 1.2 Å counts as broken.", "known_errors": ["We have no measured energy for this sort of ending.", "The crystals' ionisation energies in HSE06, one-shot or self-consistent, against 9 from photoemission on oxides and GaN: 7% off on average (our mark is 10%), and 3 are too large in size; the changes between them are 71% off (mark 50%), and 24 of 27 go the right way. This missed our marks.", "A search with twice the effort, from another seed, found a lower form, by over 0.02 J/m², in 3 of 34 films with an ending or moved ions that keep their phase. The largest gain was 0.09 J/m², or 8% of their mean surface energy.", "The records give the forms so found, but a film with no such start may have missed as much.", "In PBEsol, Quantum ESPRESSO's energies for each area differ from VASP's by 1.1% on average, in 82 of our bare films.", "On average over the 306 of our bare Hf0.5Zr0.5O2 films that had both, one-shot HSE06 differs from self-consistent HSE06 by 0.2% in the energy for each area, +0.05 eV (+0.6%) in the ionisation energy and +0.13 eV (+2.4%) in the gap."], "doubts": ["Some of these results are doubtful; see the notes after them."], "thickness_at_the_crystal's_density_nm": 2.02, "r²SCAN+rVV10_phase": "Of the 70 bonds that its middle has as cut, it has broken 4, and it has made 6 new. As vectors they lie 0.63 Å from the crystal's. The coordination there is 6.7. So it has left its phase, as it was cut. Of the compound's crystals that we calculated, each turned and strained to fit, the nearest to its middle is monoclinic (P2₁/c), with the atoms a root-mean-square 0.08 Å off, and the next is non-polar orthorhombic (Pbcn), at 0.39 Å.", "energies": {"about": "The film's energy over that of its crystal and the gases, for the area of its two faces, so it's their mean. The cell takes up 8 HF and gives off 4 H2O, as free molecules at 0 K.", "excess_energy_J_per_m2": {"r²SCAN+rVV10": -1.418, "r²SCAN": -1.615, "PBEsol": -1.412, "LDA": -1.621, "one-shot HSE06": -1.576, "HSE06": -1.583}, "the_compound's_usual_phase": "monoclinic (P2₁/c)", "the_film's_energy_over_that_phase's_crystal_and_the_gases_meV_per_cation": {"r²SCAN+rVV10": -253.2, "r²SCAN": -277.9, "PBEsol": -235.5, "LDA": -290.6, "one-shot HSE06": -258.5, "HSE06": -259.5}, "its_own_crystal's_part_of_that_meV_per_cation": {"r²SCAN+rVV10": 39.3, "r²SCAN": 55.3, "PBEsol": 55.8, "LDA": 43.9, "one-shot HSE06": 66.7, "HSE06": 67.1}, "coverage": "7.56 × (O replaced by 2 F) per nm²", "energy_of_the_change_from_the_bare_film_eV": {"for": "each (O replaced by 2 F)", "r²SCAN+rVV10": -2.648, "r²SCAN": -2.54, "PBEsol": -2.315, "LDA": -2.758, "one-shot HSE06": -2.352, "HSE06": -2.353, "methods_agree_on_the_sign": "yes"}}, "r²SCAN+rVV10_stress": {"about": "The film's stress beyond its crystal's, as the mean of its two faces. It's positive where a face would shrink, and x is along the cell's first axis.", "excess_stress_N_per_m": {"xx": -8.79, "yy": -7.71, "xy": -0.01}}, "r²SCAN+rVV10_polarisation": {"the_crystal's_bound_charge_by_formal_charges": "0.91 e on each face of the cell (55 μC/cm²), positive on the bottom"}, "levels_eV": {"the_top's_vacuum_over_the_bottom's": {"r²SCAN+rVV10": 0.0, "r²SCAN": 0.0, "PBEsol": 0.0, "LDA": 0.0, "HSE06": 0.0}, "about_the_edges": "Against the vacuum beside each face. The film's own edges are its last filled and first empty levels, wherever in the film they lie.", "the_film's_own_edges": {"r²SCAN+rVV10": {"top": {"ionisation_energy": 7.81, "electron_affinity": 3.46}, "bottom": {"ionisation_energy": 7.8, "electron_affinity": 3.45}, "gap": 4.35}, "one-shot HSE06": {"top": {"ionisation_energy": 8.54, "electron_affinity": 3.0}, "bottom": {"ionisation_energy": 8.54, "electron_affinity": 2.99}, "gap": 5.55}, "HSE06": {"top": {"ionisation_energy": 8.58, "electron_affinity": 3.13}, "bottom": {"ionisation_energy": 8.57, "electron_affinity": 3.12}, "gap": 5.45}}}, "r²SCAN+rVV10_structure": {"about": "Coordinations are Hoppe's effective ones, with their weighted bond lengths. An anion's charge is Bader's, with its hydrogens'. A face's anions are those down to 1.2 Å under its outer layer of cations.", "space_group_within_0.05_A": "P2_1", "its_cut_leaves_two_like_faces": false, "the_crystal": {"coordination": 6.8, "bond_A": 2.139, "bader_charge_e": 2.67, "anions": ["4 O on 3 cations at 2.11 Å, -1.33 e", "4 O on 4 cations at 2.18 Å, -1.34 e"]}, "layers_of_cations_from_the_top": {"coordination": [6.9, 6.8, 6.7, 6.7, 6.7, 6.7, 6.8, 6.9], "bond_A": [2.086, 2.121, 2.118, 2.118, 2.118, 2.118, 2.121, 2.086], "bader_charge_e": [2.77, 2.66, 2.66, 2.66, 2.66, 2.66, 2.66, 2.77]}, "spacings_between_them_A": [2.82, 2.324, 2.83, 2.316, 2.83, 2.324, 2.82], "their_changes_from_the_crystal's_percent": [11.5, -8.2, 11.9, -8.5, 11.8, -8.2, 11.5], "each_face's_anions_and_any_foreign_ones_inside": {"top": ["4 F on 2 cations at 2.11 Å, -0.74 e", "2 O on 3 cations at 2.07 Å, -1.29 e"], "bottom": ["4 F on 2 cations at 2.11 Å, -0.75 e", "2 O on 3 cations at 2.07 Å, -1.29 e"]}, "cell_A": [[5.038, 0.0, 0.0], [-0.002, 5.249, 0.0], [0.0, 0.0, 34.7]], "fractional_positions": {"F": "0.0462 0.5455 0.7988; 0.9507 0.0511 0.7987; 0.4680 0.1377 0.7833; 0.5374 0.6346 0.7833; 0.9676 0.8752 0.2167; 0.0367 0.3784 0.2167; 0.4503 0.9615 0.2013; 0.5456 0.4672 0.2011", "Zr": "0.2094 0.8423 0.7633; 0.7121 0.6706 0.6820; 0.2112 0.6783 0.6149; 0.7110 0.5017 0.5334; 0.2109 0.5109 0.4666; 0.7109 0.3345 0.3852; 0.2116 0.3422 0.3180; 0.7089 0.1704 0.2367", "Hf": "0.7910 0.3422 0.7630; 0.2893 0.1699 0.6818; 0.7902 0.1785 0.6150; 0.2899 0.0019 0.5333; 0.7899 0.0107 0.4667; 0.2899 0.8342 0.3850; 0.7889 0.8429 0.3181; 0.2905 0.6704 0.2370", "O": "0.9488 0.6451 0.7307; 0.0508 0.1463 0.7303; 0.5608 0.3578 0.7140; 0.4360 0.8588 0.7137; 0.0061 0.4088 0.6554; 0.9974 0.9127 0.6552; 0.4978 0.4362 0.6415; 0.5055 0.9400 0.6415; 0.9263 0.4984 0.5839; 0.0690 0.9993 0.5832; 0.5684 0.1818 0.5652; 0.4264 0.6826 0.5644; 0.0061 0.2426 0.5072; 0.9964 0.7465 0.5071; 0.4965 0.2662 0.4929; 0.5061 0.7700 0.4928; 0.9265 0.3300 0.4356; 0.0683 0.8309 0.4348; 0.5685 0.0136 0.4169; 0.4260 0.5144 0.4161; 0.0051 0.0728 0.3586; 0.9974 0.5766 0.3585; 0.4970 0.1001 0.3448; 0.5057 0.6040 0.3446; 0.9357 0.1540 0.2863; 0.0604 0.6550 0.2860; 0.5502 0.8665 0.2697; 0.4481 0.3675 0.2692"}}, "notes_on_the_results": {"doubts": ["This film has left the phase that it was cut from, so its values are those of what it became, and its energy for each area isn't that phase's surface energy. ", "The bare film leaves this phase, so the energy of the change from it includes that, and is only rough. "]}, "run_times": ["a crystal's r²SCAN+rVV10 relaxation in VASP, with steps from PET-MAD, 6 runs (12 to 24 atoms): 219 to 776 s each on 16 vCPUs (AMD EPYC, Intel Xeon).", "a search of the faces with the learned potential PET-MAD, 5 runs (48 to 52 atoms): 318 to 536 s each on 16 vCPUs (AMD EPYC, Intel Xeon).", "a film's r²SCAN+rVV10 relaxation in VASP, with steps from PET-MAD, 19 runs (48 to 52 atoms): 486 to 4,844 s each on 16 vCPUs (AMD EPYC, Intel Xeon).", "relaxations with the learned potential PET-MAD, 2 runs (48 to 52 atoms): 49 to 77 s each on 8 vCPUs (AMD EPYC, Intel Xeon).", "a film's single points in VASP, in r²SCAN+rVV10, r²SCAN, PBEsol and the LDA, with Bader's charges by critic2, 2 runs (48 to 52 atoms): 1,152 to 1,543 s each on 16 vCPUs (AMD EPYC).", "a film's one-shot HSE06 single point in VASP, after one in r²SCAN+rVV10, 2 runs (48 to 52 atoms): 834 to 874 s each on 16 vCPUs (AMD EPYC, Intel Xeon).", "a film's HSE06 single point in VASP, after one in r²SCAN+rVV10, 2 runs (48 to 52 atoms): 4,825 to 8,823 s each on 32 vCPUs (AMD EPYC, Intel Xeon).", "a crystal's single points in VASP, in r²SCAN+rVV10, r²SCAN, PBEsol and the LDA, with Bader's charges by critic2 (12 atoms): 192 s on 8 vCPUs (AMD EPYC).", "a crystal's one-shot HSE06 single point in VASP, after one in r²SCAN+rVV10, 3 runs (12 atoms): 125 to 210 s each on 8 vCPUs (AMD EPYC).", "a crystal's HSE06 single point in VASP, after one in r²SCAN+rVV10 (12 atoms): 576 s on 16 vCPUs (Intel Xeon).", "a crystal's single points in VASP, in r²SCAN+rVV10, r²SCAN, PBEsol and the LDA, with Bader's charges by critic2, 2 runs (12 atoms): 215 to 322 s each on 16 vCPUs (AMD EPYC).", "a crystal's HSE06 single point in VASP, after one in r²SCAN+rVV10, 2 runs (12 atoms): 929 to 1,308 s each on 32 vCPUs (AMD EPYC).", "a molecule's r²SCAN+rVV10 relaxation in VASP, and its single points in the other functionals, 2 runs (2 to 3 atoms): 457 to 496 s each on 16 vCPUs (AMD EPYC)."]}